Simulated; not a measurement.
{"step": "TiCpCl3* → TiCpCl2* + Cl*", "covered_by": "Ti*, 25 in the cell, or 17.9 a nm²", "abbreviations": {"Cp": "cyclopentadienyl, C5H5"}, "face": "Al₃Ti(110)", "about": "Part of a network of reactions for the thermal atomic layer deposition of Al3Ti on itself. The slab was cut from the crystal at rev-vdW-DF2's lattice (a = 3.833, c = 8.610 Å), and is 8.1 Å thick, with its lowest 57% of atoms held and Al outermost. In rev-vdW-DF2 it had the lowest surface energy of 23 endings of 9 low-index faces that aren't polar, each in its smallest cell, at chemical potentials midway between those of the film's equilibria with its two neighbouring solids. In rev-vdW-DF2's tests of this slab with Cl, CO and an adatom, a finer k-mesh than the energies' moved an energy of adsorption by up to 0.03 eV (1.9%), a wider cell (where the site was the same) by 0.007 eV (0.5%), and more held layers by 0.07 eV (4.5%), where the percentages are of those energies' mean size.", "method": "Plane-wave PAW DFT in our DFT code. rev-vdW-DF2 made the structures and vibrations, from starts that learned potentials proposed, and r²SCAN+rVV10, optB88-vdW and RPBE are single points on those structures. optB88-vdW is close kin to rev-vdW-DF2, so their agreement shows little. RPBE has no dispersion, so it binds large fragments too weakly, to the slab and to each other. A star marks what is adsorbed. Energies are electronic, with no zero-point energy unless they say so. PET-MAD ran with D3 dispersion. The slab is Al66Ti18, with its lowest 48 atoms held, in a cell of 1.40 nm² by 30 Å, with a dipole correction. Its k-mesh is 2×2 shifted for structures and 3×3 shifted for energies, which are extrapolated from a Gaussian smearing of 0.2 eV. Each energy had a search for lower electronic states. rev-vdW-DF2's also tested for a magnet, and the other methods have spin only where it found one. But r²SCAN+rVV10, which favours magnets, was tried with spin on this layer in any case. In a bond or a structure the slab's atoms are marked (s) and the layer's (l), and z is from the slab's highest atom under the layer alone. Atoms count as bonded within 1.22 times the sum of their covalent radii plus 0.1 Å, and hollows of different stacking aren't told apart. Wavenumbers are with the slab held still, so by the reduced mass the stretch of a bond to one of its atoms is too low, by up to about half where that atom is much the lighter. The layer is held still too, so the stretch of a heavy atom's bond to one of its light atoms can be several times too low. The layer serves as the surface. Its atoms stay near their places in the lowest arrangement found in which all touch the slab, and none of the slab's moves by over about 1.8 Å. Each energy is taken against that layer alone. Whatever the equation names is added to the whole layer. Whether such a layer would form, or last at a process's temperature, isn't tested here. Each reactant and product is at its lowest found, in a cell of its own with the whole layer.", "the_layer_alone_in_rev-vdW-DF2": {"copies_by_their_bonds": {"Ti to 1 Al": 11, "Ti to 4 Al and 1 Ti": 6, "Ti to 5 Al": 6, "Ti to 2 Al": 2}, "contacts_of_bonding_length_between_copies": {"Ti–Ti": 77}, "it_rebuilds_the_face": "It moves atoms of the slab by up to about 1.1 Å."}, "search": "The learned potential PET-MAD began 18 scans and 40 guesses with the bonds half made, and refined the lowest. DFT tried 2 of its lowest paths, and a lower one may exist. Moves between sites are taken to be faster than the step.", "known_errors": ["Against 15 barriers of small molecules on Ru, Rh, Ir and NiAl, derived from measurements (three are those of functionals that match molecular beams, one of them RPBE), the mean absolute error was 0.41 eV (46% of the mean size) in rev-vdW-DF2, 0.50 (55%) in r²SCAN+rVV10, 0.35 (39%) in optB88-vdW and 0.16 (18%) in RPBE. On average rev-vdW-DF2 put the 7 from the gas 0.56 eV (77%) too low, the 5 splittings on the surface 0.29 eV (31%) too low and the 3 recombinations 0.28 eV (22%) too high. In rev-vdW-DF2, 29 differences between them of over 0.2 eV (0.87 on average) were 58% off, and 86% had the right sign. So rev-vdW-DF2 missed our pass mark (0.2 eV and 25%, with differences under 50% off and 85% right in sign). RPBE met it. Trends between faces are barely tested. No measured case had a halogen, a precursor or a large ligand, or was on Mo or a silicide.", "In all 26 whole reactions that were checked against tabulated enthalpies (of metal halides, carbonyls and RuO₄), all four methods put the way from the gaseous precursor to the film too far uphill, by a mean 1.6 to 1.9 eV a molecule (47% to 57% of the mean size). Their spread doesn't show this error, and how it's shared among the steps is unknown.", "That check is of clean faces. Among spectators only two values were checked, water's binding among O on Ru and CO's barrier to burning among O on Rh (with 0.44 of a layer, against the measured 0.5), and the mean absolute error was 0.18 eV (20% of the mean size) in rev-vdW-DF2, 0.33 (37%) in r²SCAN+rVV10, 0.18 (21%) in optB88-vdW and 0.27 (30%) in RPBE. These are too few for a pass.", "A lower arrangement may exist. A fragment that is no step's reactant has seldom had such a start.", "Of 161 random states and tops on covered faces, a search twice as long from another seed found one lower by over 0.1 eV for 29 (18%), by 1.12 eV at most, and only a higher one for 25. It found one for 1 of the 2 that had none.", "In 14 random cases with no spin in the narrower cells, VASP's r²SCAN+rVV10 gave the saddles' heights over their two ends within 0.008 eV of this program's on average (1.0% of their mean size), and 0.04 eV at worst."], "outcome": "The top is a saddle that was converged on DFT's forces, with a negative curvature along its mode. DFT relaxations from its two sides gave the structures before and after it. Those could stop at 0.05 eV/Å, so either may be a shelf and no true minimum.", "top_above_the_reactants_eV": {"covered": {"rev-vdW-DF2": 0.33, "r²SCAN+rVV10": 0.56, "optB88-vdW": 0.31, "RPBE": 0.4, "range": "0.25 eV, 63% of their mean size (0.25 eV without RPBE)"}, "clean": {"r²SCAN+rVV10": 0.4, "RPBE": 0.58}}, "top_above_the_free_molecule_eV": {"covered": {"rev-vdW-DF2": -4.83, "r²SCAN+rVV10": -5.05, "optB88-vdW": -4.87, "RPBE": -2.93, "range": "2.12 eV, 48% of their mean size (0.22 eV without RPBE)", "signs": "agree"}, "clean": {"r²SCAN+rVV10": -0.72, "optB88-vdW": -0.78, "RPBE": 0.47}}, "rise_of_the_top_from_the_clean_face_eV": {"r²SCAN+rVV10": -4.32, "optB88-vdW": -4.09, "RPBE": -3.4, "signs": "agree"}, "rates": {"about": "By transition-state theory, at kT/h over the highest in free energy of the top and the two sides, with no tunnelling, diffusion or count of equivalent paths. Where two fragments meet, a constant is per site, and is to be multiplied by both coverages. The adsorbate's atoms vibrate harmonically on a rigid slab, with imaginary modes and those under 50 cm⁻¹ raised to that, which understates the entropy of what is loosely bound. They leave out the layer's own vibrations and the entropy of its arrangements. The products apart have no energy here, so no rise to them is counted.", "°C": [200, 300, 400], "forward": {"rev-vdW-DF2_zero_point_change_to_the_top_eV": -0.01, "rev-vdW-DF2_prefactor_over_the_top_at_300_°C_per_s": "3.3e+12", "log10_rate_constant_per_s": {"rev-vdW-DF2": [9.1, 9.7, 10.1], "r²SCAN+rVV10": [6.7, 7.7, 8.4], "optB88-vdW": [9.3, 9.8, 10.2], "RPBE": [8.4, 9.1, 9.6], "range": [2.6, 2.1, 1.8], "range_without_RPBE": [2.6, 2.1, 1.8]}}, "from_the_gas": {"about": "Of an ideal gas that is trapped at every collision, and then either leaves or takes this step, on 15 sites a nm².", "collisions_per_site_and_s_at_10_Pa": [5500.0, 5000.0, 4600.0], "log10_chance_per_collision": {"rev-vdW-DF2": [0.0, 0.0, 0.0], "r²SCAN+rVV10": [0.0, 0.0, 0.0], "optB88-vdW": [0.0, 0.0, 0.0], "RPBE": [0.0, 0.0, 0.0], "range": [0.0, 0.0, 0.0], "range_without_RPBE": [0.0, 0.0, 0.0]}}}, "in_rev-vdW-DF2": {"apart": {"TiCpCl3*": "Ti to 3 Ti; C to 1 Ti; Cl to 2 Ti (×2); Cl to 3 Ti"}, "along_the_path": {"before": {"eV_against_the_top_on_the_structures_mesh": -0.36, "parting_Ti1–Cl14_Å": 2.56, "bonded": "Ti to 3 Ti; C to 1 Ti; Cl to 2 Ti (×2); Cl to 3 Ti"}, "top": {"eV_against_the_top_on_the_structures_mesh": 0.0, "parting_Ti1–Cl14_Å": 3.23, "bonded": "Ti to 3 Ti; C to 1 Ti; Cl to 2 Ti (×2); Cl to 3 Ti"}, "after": {"eV_against_the_top_on_the_structures_mesh": -0.91, "parting_Ti1–Cl14_Å": 4.64, "bonded": "Ti to 6 Ti; C to 1 Ti (×2); C to 3 Ti; Cl to 2 Ti (×2); Cl to 3 Ti"}}, "at_the_top": {"bonds_to_the_slab_Å": {"Ti1–Ti(l)": [2.61, 2.77, 3.16], "C2–Ti(l)": [2.5], "Cl12–Ti(l)": [2.52, 2.62], "Cl13–Ti(l)": [2.47, 2.59, 2.68], "Cl14–Ti(l)": [2.36, 2.43]}, "own_bonds_Å": {"Ti1–C2": 2.25, "Ti1–C4": 2.38, "C2–C4": 1.44, "Ti1–C6": 2.45, "C4–C6": 1.42, "Ti1–C8": 2.39, "C6–C8": 1.41, "Ti1–C10": 2.27, "C2–C10": 1.44, "C8–C10": 1.42, "Ti1–Cl12": 2.63, "Ti1–Cl13": 2.61}, "bader_charge_e": "not given, as its basins were doubtful", "work_function_eV": {"the_layer_alone": 3.64, "with_it": 3.56}, "wavenumbers_cm-1": "90i 56 77 83 89 115 130 154 162 177 182 192 208 236 259 303 323 344 576 578 760 779 794 816 831 875 907 939 977 1025 1046 1091 1207 1308 1337 1394 1402 2877 2908 3127 3148 3157", "structure_Å": "Ti1 0.00 0.00 4.02; C2 -1.92 -0.39 5.13; H3 -2.95 -0.02 4.96; C4 -1.47 -1.72 4.77; H5 -2.11 -2.52 4.35; C6 -0.26 -1.95 5.48; H7 0.34 -2.86 5.41; C8 0.05 -0.82 6.27; H9 0.92 -0.71 6.91; C10 -0.97 0.15 6.07; H11 -1.04 1.11 6.56; Cl12 2.12 1.57 4.06; Cl13 -1.01 2.41 3.97; Cl14 2.03 -2.44 3.42; Ti(l) 0.68 2.34 2.01; Ti(l) -2.26 0.36 2.77; Ti(l) 0.45 -1.57 1.79; Ti(l) 3.39 2.09 1.96; Ti(l) -2.12 2.91 1.82; Ti(l) 3.47 -1.42 1.85"}}, "notes": ["TiCpCl3* is bound differently on the clean face (Cl to 1 Al (×2)), so the two faces' values are of unlike states."], "doubts": ["Some of these results are doubtful; see the notes after them."], "notes_on_the_results": {"doubts": ["TiCpCl3* moves distant atoms of the slab or the layer by up to 0.81 Å, so its energy may include a change of the face itself.", "TiCpCl3* has a moment in r²SCAN+rVV10 that differs from rev-vdW-DF2's by over 2 μB, so that energy may include the slab's own magnetism.", "TiCpCl3* had the program's warning on its electronic state: changed order, unconfirmed state.", "In rev-vdW-DF2 2 of 3 starts of TiCpCl3* didn't stay as they were. The lowest of those became TiCpCl* + 2 Cl*, 1.93 eV below the given state, which may be short-lived.", "On PET-MAD 84 of 112 starts of TiCpCl3* broke up, so it may split as it lands. Its state is only the lowest that stayed whole.", "TiCpCl3* on the clean face has a moment in r²SCAN+rVV10 that differs from rev-vdW-DF2's by over 2 μB, so that energy may include the slab's own magnetism.", "The top moves distant atoms of the slab or the layer by up to 0.74 Å, so its energy may include a change of the face itself.", "The top had the program's warning on its electronic state: changed order, unconfirmed state.", "The layer alone had the program's warning on its electronic state: changed order.", "The clean face's top has a moment in r²SCAN+rVV10 that differs from rev-vdW-DF2's by over 2 μB, so that energy may include the slab's own magnetism."]}, "run_times": ["a search for a fragment's layers with the learned potential PET-MAD (114 atoms): 2,484 s on 16 vCPUs (AMD EPYC).", "anneals by molecular dynamics, and relaxations with a learned potential, and not DFT (109 atoms): 107 s on one shared H100.", "relaxations with a learned potential, and not DFT (109 atoms): 1 s on one shared H100.", "rev-vdW-DF2 relaxation of a slab in our DFT code, 3 runs (109 atoms): 185 to 333 s each on 16 vCPUs (AMD EPYC, Intel Xeon).", "rev-vdW-DF2 single point on a slab in our DFT code, with a search for lower electronic states, 4 runs (109 to 123 atoms): 84 to 785 s each on 16 vCPUs (AMD EPYC, Intel Xeon).", "a search for a fragment's poses with the learned potential PET-MAD (123 atoms): 2,309 s on 16 vCPUs (Intel Xeon).", "a search for a step's saddles with the learned potential PET-MAD (123 atoms): 2,755 s on 16 vCPUs (AMD EPYC).", "rev-vdW-DF2 search for a saddle and its ends in our DFT code, with the learned potential PET-MAD choosing the steps (123 atoms): 7,935 s on 16 vCPUs (Intel Xeon).", "r²SCAN+rVV10 single point on a slab in our DFT code, with a search for lower electronic states, 2 runs (109 to 123 atoms): 548 to 562 s each on 16 vCPUs (Intel Xeon).", "optB88-vdW single point on a slab in our DFT code, with a search for lower electronic states, 2 runs (109 to 123 atoms): 258 to 304 s each on 16 vCPUs (Intel Xeon).", "RPBE single point on a slab in our DFT code, with a search for lower electronic states, 2 runs (109 to 123 atoms): 85 to 87 s each on 16 vCPUs (Intel Xeon).", "r²SCAN+rVV10 single point on a slab in our DFT code, with a search for lower electronic states, 2 runs (109 to 123 atoms): 2,375 to 3,078 s each on 32 vCPUs (AMD EPYC).", "rev-vdW-DF2 force constants of an adsorbate by finite differences in our DFT code, 3 runs (123 atoms): 851 to 2,633 s each on 16 vCPUs (AMD EPYC, Intel Xeon)."]}